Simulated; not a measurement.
{"formula": "CdZnS2", "space_group": "Pmc2_1", "property": "orbital make-up of the electronic states", "method": {"name": "r²SCAN, with Löwdin's projections of the states", "program": "our DFT code", "known_error": "In our tests on 61 crystals, our DFT code and VASP agreed within 0.05 eV on a centre and 1 point on a share nine times in ten, but another choice of orbitals often changes a share by 10 to 60% of itself, and typically moves a centre by 0.1 eV, or by 0.3 for an early metal's d and 0.7 for a metal's p."}, "notes": ["Our DFT code projects the states on free atoms' orbitals, made orthogonal by Löwdin's method, and our own script averages over energy, so counts and shares are approximate.", "A shell's centre is the mean energy of the middle 80% of its filled states, over all its element's atoms, and its marks are the means around their 10% and 90% points. Its count includes its share of the bonds, so a formally empty shell has one too.", "In our tests against measurement (in arXiv:1505.05245 and arXiv:2007.11150), r²SCAN put the d states of Zn and Cd 1.6 to 3.2 eV too high.", "Energies are from the valence-band top, and states are counted down to −17 eV. A shell may have gaps between its marks, so its centre is a mean and needn't be a level. Weight in a distant band can pull a mark far out, and the centre too.", "The shares of the highest filled and the lowest empty state are means over any states that are degenerate with them. Those within 0.3 eV can differ, since a flatter band nearby can outweigh that state.", "The remaining notes are on the crystal's structure and ground state.", "The gap in r²SCAN is typically 20 to 30% too narrow, by our tests."], "caution": "Some of these results are doubtful; see the notes after them.", "structure": {"cell": {"a": 3.951, "b": 6.937, "c": 6.517}, "sites": [["Cd", "2a", 0, 0.1717, 0], ["Zn", "2b", 0.5, 0.3381, 0.4962], ["S", "2a", 0, 0.1804, 0.3904], ["S", "2b", 0.5, 0.3532, 0.8548]], "relaxed_in": "r²SCAN", "starting_structure": "a calculated one from the Alexandria database"}, "values": {"filled_shells": {"Cd 4d": {"electrons_per_atom": 10.0, "centre_eV": -7.7, "lower_mark_eV": -7.9, "upper_mark_eV": -7.2}, "Zn 3d": {"electrons_per_atom": 10.0, "centre_eV": -6.05, "lower_mark_eV": -6.3, "upper_mark_eV": -5.3}, "S 3p": {"electrons_per_atom": 5.2, "centre_eV": -2.3, "lower_mark_eV": -5.3, "upper_mark_eV": -0.8}}, "shares_within_0.3_eV_of_the_valence_band_top_percent": {"S 3p": 90, "Zn 3d": 5, "Cd 4d": 4, "the rest": 2}, "shares_within_0.3_eV_of_the_conduction_band_bottom_percent": {"S 3p": 7, "the rest": 93}, "shares_of_the_highest_filled_state_percent": {"S 3p": 91, "Zn 3d": 4, "Cd 4d": 4, "the rest": 1}, "shares_of_the_lowest_empty_state_percent": {"S 3p": 1, "the rest": 99}}, "ground_state": {"method": "r²SCAN", "program": "our DFT code", "energy_above_hull_meV_per_atom": 13, "magnetic_order": "none"}, "notes_on_the_results": {"notes": ["The rest of the states lies in shells that aren't named, such as most elements' outer s, or in no orbital, as between the atoms. At the conduction-band bottom it is so large that the named shells are a poor description. Most metals' empty p shells aren't projected on, so their neighbours' counts and shares take in part of that weight."]}, "run_times": {"this_property": ["Our DFT code, r²SCAN single point with density of states (8 atoms, 112 k-points, 1,008-point k-mesh for the density of states): 26 s on 16 vCPUs (Intel Xeon)."]}}